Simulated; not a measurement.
{"title": "Selective deposition: RuO₄ [ruthenium tetroxide] on a layer of the inhibitor AcOH [acetic acid] on bare TiN(100)", "layer": {"each_molecule_binds_by": "AcOH → C₂H₃O₂* + ½ H₂", "molecules_in_the_full_cell": 10, "molecules_per_nm2": 5.6, "note": "The layer is taken as given here, whether or not it would form and last at a process's temperature."}, "notation": "A star marks what is bound to the surface, and an inhibitor's group is written as its formula in square brackets.", "series": [{"series": "Selective deposition: RuO₄ [ruthenium tetroxide] on a layer of AcOH [acetic acid] on each surface", "what_changes": "the surface"}, {"series": "Selective deposition: each precursor on a layer of AcOH [acetic acid] on bare TiN(100)", "what_changes": "the precursor"}, {"series": "Selective deposition: RuO₄ [ruthenium tetroxide] on a layer of each inhibitor on bare TiN(100)", "what_changes": "the inhibitor"}], "method": {"slab": "The slab was cut from the bulk crystal, with 4 atomic layers. The lowest 2 are held at the bulk's places. Its pattern was then repeated in a wider cell. Learned potentials proposed the layer's packing. For this record DFT relaxed all but the 80 held atoms of the slab's 230 (Ti₈₀C₂₀H₃₀N₈₀O₂₀), in a periodic cell of 13.36 by 13.36 Å at 90° (1.78 nm²) that is 25 Å high. Those atoms and that height are the full layer's.", "dft": "Plane-wave PAW DFT, with a cutoff of 540 eV (around which the plane waves fade out), a 2×2 mesh of k-points shifted from Γ by 0.5 and 0.5 of a step, Gaussian smearing of 0.2 eV and a dipole correction. Each gas is one molecule in a box, at the same cutoff. Structures were converged on r²SCAN+rVV10's own forces, to 0.05 eV/Å, or at worst 0.1, unless a doubt says otherwise, by our optimiser, in which a learned potential only chooses the next point. Each energy is then a single point with a search for lower electronic states, magnetic ones included. The values in optB88-vdW and rev-vdW-DF2 are such single points on r²SCAN+rVV10's structures, and not those methods' own minima or saddles.", "search": "The structures were proposed by the potential PET-MAD (PET-MAD-S 1.6, learned from r²SCAN without spin), with D3(BJ) added. For binding, the whole precursor was dropped on the layer from up to 24 starts, and the lowest were briefly annealed with the layer. A reaction's own start counts as bound too, unless the potential's way in to it has a hump that would hinder it. A lower start behind such a hump is noted, or listed as a reaction if it binds by over 1.8 eV. Each search's energies count from the lowest, in DFT, of a few forms of the layer alone, among them any lower one that it had itself made. These reactions were searched, unless a note says otherwise: the sort that is fastest on the clean face and up to two others, at the roomiest places that the layer leaves, and the likeliest of a few sorts of attack on the inhibitor. For each, the precursor was lowered into the layer from up to 24 starts, held with its bonds half made, and annealed. The lowest structures were climbed to saddles, or scanned along those bonds. Where the top was low, the precursor was also drawn back out by stages, to look for a higher point on its way in. DFT then converged the best path's top and its products, but didn't follow the path between them. A saddle has a negative curvature in DFT along the reacting bonds, and may have soft unstable motions besides. Where none was reached, the top is a structure that springs held, without the springs' energy, which can lie above or below the true saddle. Where the way in has a top too, the values are for the one whose free energy at 500 K is estimated to be higher, and each rate takes whichever is higher by its own method and temperature. A second learned potential also annealed some of the best structures, and its structure is used where DFT found that clearly lower. A lower pose or path, or another reaction altogether, may exist.", "warnings": "The optimiser's points go through the program's interface for dynamics, which can warn of a trajectory's energy whenever the search jumps to an unrelated structure. A real change of electronic state at a given structure shows against its single point, and is then listed as a doubt.", "states": "All of these are r²SCAN+rVV10's, unless a key names another method. An atom's number is its place in the cell, and a bonded neighbour is any atom within about 1.3 times the sum of the covalent radii, which at a saddle can be a mere contact. Energies count from the surface before the step, with any arriving gas far away. Atoms' moments are Hirshfeld's. The dipole is the whole cell's, and is positive where its positive end is on top. The room above a site is the mean distance to the inhibitors' nearest heavy atom from points 1.5, 3 and 4.5 Å above it, each counted up to 6 Å. Positions are those of the precursor and the atoms that hold it, with the vacuum along +z.", "rates": "Rates are by transition-state theory, from each named method's energies on r²SCAN+rVV10's structures, with a value for each temperature. The spread is the range of the methods' logarithms. rev-vdW-DF2 and optB88-vdW are close kin, so their agreement shows little. Gases are ideal, with their translation, rigid rotation, symmetry number and spin. Vibrations from the clean face are r²SCAN+rVV10's harmonic ones for the same sort of state without the inhibitor, so they leave out any entropy that crowding takes. Estimated vibrations come from a rule of ours, which turns a gas's rigid motions into soft vibrations and is fitted to calculated ones, so their prefactors are only typical ones. On 919 calculated states, most of them outside that fit, it misses the free energy's thermal part by 12% on average (about 13-fold in a rate at 280 °C), and by far more with bulky ligands, so it's shifted to match a like calculated state where there is one. Every site is taken to cover 0.2 nm², to match the calculated one, to ignore its neighbours and to trap each molecule that strikes it while it's empty. Desorption follows from that by detailed balance. “At once” marks a constant over kT/h, about 10¹³ s⁻¹, where this theory fails and no spread is given. A reaction's rate is how fast an unreacted site is converted for good, if that were its only reaction. A product can fall back until its by-product leaves, or until a further step uses it up, which is assumed to take a second. Only the time that a site spends unreacted is counted, so a rate can exceed that step's. The rate includes the wait for a molecule, so it can't exceed the collisions, and methods that all reach that limit may still differ on the barrier. Tunnelling, other conformers and a weakly bound molecule's free gliding are left out, so the spread isn't the whole error. These are single steps on an ideal face, and not rates of growth."}, "known_errors": ["This method's transition states missed our check against measurements: r²SCAN+rVV10 put 18 of 19, mostly of small molecules on silicon and metals, lower against the gas than experiments do, and was off by 0.38 eV on average (76% of their mean size, or 3.7 decades in a rate at 250 °C), and rev-vdW-DF2 by 0.30 eV (59%). A second check judged r²SCAN+rVV10's mean errors by pass marks that we fixed beforehand. Its measurements are mostly of small molecules, and its desorptions mostly of weakly bound ones, near 200 K. The 55 free-energy barriers to desorption from metals were 22% off, mostly too high, which passes, but is no better than guessing one value for all (rev-vdW-DF2 was 30% off, mostly too low, and misses). Without Au and Ag r²SCAN+rVV10's error is 32%, which would miss. The 31 on bare oxides and graphite were 18% off, which passes (rev-vdW-DF2 was 29% off, and misses). The 20 prefactors of desorption were 1.5 decades off, mostly too high, which only just passes, but is no better than guessing one value for all. The 16 free-energy barriers to a first reaction on metals were 26% off, mostly too low, which misses (rev-vdW-DF2 was 26% off, mostly too low, and misses). The 14 free-energy barriers to a layer's decomposition on metals were 51% off, mostly too high, which misses, and is no better than guessing one value for all (rev-vdW-DF2 was 50% off, and misses). The worst was four times too high, in a perfect layer that left its fragments no free site, and 3 more layers gave no value. The 10 chances that a precursor reacts at a collision were 4.2 decades off, too high in 8, which misses, and is no better than guessing one value for all (rev-vdW-DF2 was 4.0 decades off, too high in 8, and misses). About half of those references are our estimates from the dose that saturates a face, whereas the calculation is for its best site. The 12 chances that H₂ or CH₄ reacts at a collision with a metal were 1.6 decades off, too high in 12, which passes (rev-vdW-DF2 was 1.0 decades off, too high in 10, and passes). The 43 full layers' densities were 27% off, which misses. On metals the outcome was right for 42 of 43 molecules that react on heating, and 18 of 27 that leave whole, which misses. Another 5 of its slowest cases hadn't ended. No rate was checked for a precursor of Mo, Ru or Hf, on a native oxide, or for any precursor on a layer.", "The layer is one packing in a small periodic cell, on an ideal slab, and a missing molecule repeats in every cell. A real layer has a range of gaps, and boundaries and dirt, and can spread aside to make room. A co-reactant can also change it, as by hydrolysing a silane's remaining ligands. So these numbers don't say whether a real film grows. No barrier in a layer has been checked against a measurement.", "Forty cases on layers were searched again, from another seed and with twice the effort. In r²SCAN+rVV10, 76 bound states moved by 0.06 eV on average (5% of the binding), and three were lower by 0.2 to 0.9 eV. 126 reactions' tops moved by 0.15 eV (13% of their mean distance from the gas's level): 12 were lower by 0.2 to 1.3 eV, and 14 higher by 0.2 to 1.0. So the fastest rate at 250 °C moved over a hundredfold on 17 of 75 faces. Both searches share their potentials and their rules for sites, and can miss the same path.", "Outside the rates, energies are electronic ones, extrapolated to no smearing, with no zero-point, thermal or entropy terms and no spin–orbit coupling. They hold for this slab and coverage, and the slab's size wasn't varied for this case.", "These are calculated steps on ideal slabs, and no forecast of whether or where a film grows, even where the methods agree. A rule that we built on such steps called 22 of 50 published cases of selective deposition rightly (44%), where always saying “no selectivity” gets 25."], "on_the_layer_with_one_molecule_missing": {"doubts": ["Some of these results are doubtful; see the notes after them."], "the_layer_alone": {"room_above_the_roomiest_site_Å": 3.3, "work_function_eV": 2.84, "dipole_e_Å": -0.35}, "binding": {"doubts": ["Some of these results are doubtful; see the notes after them."], "value": {"quantity": "adsorption energy of the whole precursor, which is negative where it binds", "eV": {"r²SCAN+rVV10": -5.23, "optB88-vdW": -4.7, "rev-vdW-DF2": -4.29}, "agreement": "The slab's 3 methods with dispersion agree on the sign, and span 0.94 eV, or 18% of r²SCAN+rVV10's value."}, "held_by": "bonding of its O to the face's Ti", "shortest_distances_Å": {"its O to the face's Ti": 1.76}, "height_of_its_Ru_above_the_undisturbed_layer's_highest_heavy_atom_Å": -0.7, "bader_charge_of_the_bound_molecule_e": -1.59, "notes": ["optB88-vdW's values are less sure, since the program warned of the bound precursor and the layer alone (density in vacuum).", "rev-vdW-DF2's values are less sure, since the program warned of the bound precursor and the layer alone (density in vacuum)."], "notes_on_the_results": {"doubts": ["The program warned of the electronic state or energy of the bound precursor (density in vacuum)."]}}, "reactions": [{"sort": "scission of its Ru–O bond", "equation": "RuO₄ → RuO₃* + O*", "outcome": "DFT converged a saddle. On the way in between the inhibitors, the potential found no hump that lay above both its own top of the reaction and a level 1.1 eV under the gas.", "doubts": ["Some of these results are doubtful; see the notes after them."], "values": [{"quantity": "energy of the saddle, from the layer and the gas apart", "eV": {"r²SCAN+rVV10": -4.47, "optB88-vdW": -4.05, "rev-vdW-DF2": -3.59}, "agreement": "The slab's 3 methods with dispersion agree on the sign, and span 0.88 eV, or 20% of r²SCAN+rVV10's value."}, {"quantity": "barrier, from the bound precursor to the saddle", "eV": {"r²SCAN+rVV10": 0.77, "optB88-vdW": 0.65, "rev-vdW-DF2": 0.7}, "agreement": "The slab's 3 methods with dispersion span 0.12 eV, or 16% of r²SCAN+rVV10's value."}, {"quantity": "that top less the same reaction's on the clean face, each from its own reactants apart, in its own cell and at its own best site, which needn't be the same one", "eV": {"r²SCAN+rVV10": 2.52, "optB88-vdW": 2.01, "rev-vdW-DF2": 2.03}, "agreement": "The slab's 3 methods with dispersion agree on the sign, and span 0.51 eV, or 20% of r²SCAN+rVV10's value."}, {"quantity": "reaction energy with all the products on the surface, from the layer and the gas apart", "eV": {"r²SCAN+rVV10": -4.48, "optB88-vdW": -4.12, "rev-vdW-DF2": -3.65}, "agreement": "The slab's 3 methods with dispersion agree on the sign, and span 0.83 eV, or 19% of r²SCAN+rVV10's value."}], "notes": ["optB88-vdW's values are less sure, since the program warned of the reaction's top, the products on the surface and the layer alone (density in vacuum).", "rev-vdW-DF2's values are less sure, since the program warned of the reaction's top, the products on the surface and the layer alone (density in vacuum)."], "states": [{"state": "the reaction's top", "energy_eV": -4.47, "lengths_Å": {"Ru224–O226": 2.5, "O226–Ti133": 1.66}, "height_of_its_Ru_above_the_undisturbed_layer's_highest_heavy_atom_Å": -0.4, "bonded_neighbours_Å": {"Ti133": "O226 1.66, N151 2.16, N146 2.18, N145 2.19, N150 2.19, N113 2.55", "Ru224": "O225 1.68, O228 1.68, O227 1.95", "O226": "Ti133 1.66"}, "bader_charges_e": {"Ti133": 2.03, "Ru224": 1.79, "O226": -0.95}, "moments_muB": {"cell": 1.37, "Ti133": 0.04, "Ru224": 1.01, "O226": 0.07}, "work_function_eV": 3.5, "dipole_e_Å": -1.02}, {"state": "the products on the surface", "energy_eV": -4.48, "lengths_Å": {"Ru224–O226": 3.74, "O226–Ti133": 1.62}, "height_of_its_Ru_above_the_undisturbed_layer's_highest_heavy_atom_Å": -0.2, "bonded_neighbours_Å": {"Ti133": "O226 1.62, N151 2.17, N146 2.20, N145 2.21, N150 2.21, N113 2.61", "Ru224": "O225 1.67, O228 1.69, O227 1.90", "O226": "Ti133 1.62"}, "bader_charges_e": {"Ti133": 2.0, "Ru224": 1.55, "O226": -0.89}, "work_function_eV": 3.82, "dipole_e_Å": -1.35}], "positions_Å": {"the reaction's top": "N113 12.02 2.67 10.23; Ti127 9.34 1.31 12.68; Ti133 12.03 2.67 12.77; N145 10.00 3.36 12.32; N146 12.70 4.70 12.34; N150 11.36 0.63 12.32; N151 14.02 1.99 12.27; Ru224 10.38 1.75 16.06; O225 9.87 3.21 16.70; O226 12.07 2.62 14.43; O227 9.42 1.35 14.41; O228 11.36 0.50 16.61"}, "notes_on_the_results": {"doubts": ["Its saddle wasn't followed down to the reactants and the products.", "The single point of the reaction's top lies 0.12 eV below the run that made its structure, so the two are probably in different electronic states.", "The program warned of the electronic state or energy of the reaction's top (density in vacuum).", "The program warned of the electronic state or energy of the products on the surface (density in vacuum)."]}}], "not_searched": ["No further reaction was searched, since in the learned potential the precursor reacts freely with the face itself."], "note_on_the_rates": "The bound precursor hardly leaves at these temperatures, so its metal is taken up however slowly it then reacts.", "rates": {"celsius": [150, 250, 350], "gas_pressure_Pa": 10, "log10_collisions_with_a_site_per_second": [4.3, 4.3, 4.2], "the_whole_molecule": {"vibrations": "estimated", "entropy_of_adsorption_J_per_mol_K_at_250_C_and_1_bar": -187, "desorption": {"log10_prefactor_per_second_at_250_C": 17.8, "arrhenius_activation_energy_eV_at_250_C": {"r²SCAN+rVV10": 5.21, "rev-vdW-DF2": 4.26, "optB88-vdW": 4.67}, "log10_rate_constant_per_second": {"r²SCAN+rVV10": [-44.3, -32.4, -24.3], "rev-vdW-DF2": [-33.0, -23.3, -16.7], "optB88-vdW": [-37.9, -27.2, -20.0], "spread": [11.3, 9.1, 7.6]}}, "log10_share_of_sites_taken_if_it_did_not_react": {"r²SCAN+rVV10": [0.0, 0.0, 0.0], "rev-vdW-DF2": [0.0, 0.0, 0.0], "optB88-vdW": [0.0, 0.0, 0.0], "spread": [0.0, 0.0, 0.0]}}, "reactions": [{"equation": "RuO₄ → RuO₃* + O*", "note": "By r²SCAN+rVV10 at 150 °C its product mostly falls back, so its rate rests on the assumed further step, and would be higher if that is quicker.", "vibrations": "from the clean face and estimated", "over_its_transition_state_from_the_bound_molecule": {"log10_prefactor_per_second_at_250_C": 13.2, "arrhenius_activation_energy_eV_at_250_C": {"r²SCAN+rVV10": 0.81, "rev-vdW-DF2": 0.75, "optB88-vdW": 0.69}, "log10_rate_constant_per_second": {"r²SCAN+rVV10": [3.5, 5.4, 6.6], "rev-vdW-DF2": [4.3, 6.0, 7.1], "optB88-vdW": [4.9, 6.5, 7.6], "spread": [1.4, 1.1, 1.0]}}, "log10_reverse_rate_constant_per_second": {"r²SCAN+rVV10": [12.3, 12.3, 12.3], "rev-vdW-DF2": [11.6, 11.7, 11.8], "optB88-vdW": [11.6, 11.7, 11.8], "spread": [0.7, 0.6, 0.5]}, "log10_rate_of_first_reaching_its_product_per_site_per_second": {"r²SCAN+rVV10": [3.5, 4.2, 4.2], "rev-vdW-DF2": [4.0, 4.2, 4.2], "optB88-vdW": [4.2, 4.3, 4.2], "spread": [0.7, 0.1, 0.0]}, "log10_rate_per_site_per_second": {"r²SCAN+rVV10": [-8.8, -6.9, -5.6], "rev-vdW-DF2": [-7.3, -5.8, -4.7], "optB88-vdW": [-6.6, -5.2, -4.2], "spread": [2.2, 1.7, 1.4]}}]}, "notes_on_the_results": {"doubts": ["The program warned of the electronic state or energy of the layer alone (density in vacuum)."]}}, "run_times": ["annealing of the layer with the learned potential PET-MAD and D3(BJ), 2 runs (223 to 230 atoms): 407 to 576 s each on 16 vCPUs (Intel Xeon).", "search for the precursor's poses on the layer with the learned potential PET-MAD and D3(BJ), 2 runs (228 to 235 atoms): 933 to 1,094 s each on 16 vCPUs (Intel Xeon).", "search for the precursor's reaction in the layer with the learned potential PET-MAD and D3(BJ), 3 runs (228 to 235 atoms): 3,111 to 4,088 s each on 16 vCPUs (Intel Xeon).", "r²SCAN+rVV10 relaxation of a molecule in the DFT code, with the learned potential PET-MAD choosing the steps (5 atoms): 27 s on 8 vCPUs (AMD EPYC).", "r²SCAN+rVV10 single point of a molecule in the DFT code, with a search for lower electronic states (5 atoms): 35 s on 8 vCPUs (AMD EPYC).", "r²SCAN+rVV10 relaxation, with the learned potential PET-MAD choosing the steps, 9 runs (223 to 235 atoms): 105 to 1,396 s each on 16 vCPUs (AMD EPYC, Intel Xeon).", "anneals by molecular dynamics, and relaxations with a learned potential, and not DFT, 5 runs (228 to 235 atoms): 98 to 238 s each on one shared H100.", "r²SCAN+rVV10 single point, with a search for lower electronic states, 8 runs (223 to 235 atoms): 1,219 to 4,804 s each on 16 vCPUs (AMD EPYC, Intel Xeon).", "r²SCAN+rVV10 relaxation, with the learned potential PET-MAD choosing the steps, 3 runs (228 to 235 atoms): 417 to 783 s each on 32 vCPUs (AMD EPYC).", "r²SCAN+rVV10 single point, with a search for lower electronic states, 5 runs (228 to 235 atoms): 481 to 2,989 s each on 32 vCPUs (AMD EPYC, Intel Xeon).", "r²SCAN+rVV10 search for a saddle in the DFT code, with the learned potential PET-MAD choosing the steps, 2 runs (228 to 235 atoms): 584 to 4,511 s each on 16 vCPUs (AMD EPYC, Intel Xeon).", "r²SCAN+rVV10 search for a saddle in the DFT code, with the learned potential PET-MAD choosing the steps, 2 runs (228 to 235 atoms): 3,003 to 3,217 s each on 32 vCPUs (AMD EPYC, Intel Xeon).", "rev-vdW-DF2 single point, with a search for lower electronic states, 3 runs (223 to 230 atoms): 303 to 894 s each on 16 vCPUs (AMD EPYC, Intel Xeon).", "optB88-vdW single point, with a search for lower electronic states, 3 runs (223 to 230 atoms): 435 to 2,508 s each on 16 vCPUs (AMD EPYC, Intel Xeon).", "rev-vdW-DF2 single point of a molecule in the DFT code, with a search for lower electronic states (5 atoms): 14 s on 8 vCPUs (AMD EPYC).", "optB88-vdW single point of a molecule in the DFT code, with a search for lower electronic states (5 atoms): 13 s on 8 vCPUs (AMD EPYC).", "rev-vdW-DF2 single point, with a search for lower electronic states, 5 runs (228 to 235 atoms): 509 to 1,052 s each on 32 vCPUs (AMD EPYC, Intel Xeon).", "optB88-vdW single point, with a search for lower electronic states, 5 runs (228 to 235 atoms): 298 to 888 s each on 32 vCPUs (AMD EPYC, Intel Xeon)."]}